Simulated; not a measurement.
{"formula": "Pd3Sn", "space_group": "Pm-3m", "property": "relaxed structure and ground state", "method": {"name": "LAK", "program": "VASP 6.6.1", "in_general": "The crystal is relaxed with density functional theory in VASP, a plane-wave PAW code, using LAK, a meta-GGA functional, with spin. DFT starts from a learned potential's guess (PET-MAD or PET-OMat) where that lies near the starting structure, and from the starting structure too where the guess goes far. A few collinear magnetic orders are tried wherever a moment survives, and the relaxation keeps the starting symmetry unless such an order lowers it. All this is at 0 K, for perfectly ordered crystals, without zero-point energy, spin–orbit coupling, a Hubbard U or long-range dispersion forces. VASP gives the energies, forces and stresses, and our own optimiser moves the atoms and the cell, with the stress corrected for the finite cutoff."}, "values": {"volume_Å3_per_atom": 17.29, "density_g_per_cm3": 10.52, "formation_energy_eV_per_atom": -0.385, "band_gap_eV": 0.0, "magnetic_order": "none"}, "structure": {"cell": {"a": 4.104}, "sites": [["Pd", "3c", 0, 0.5, 0.5], ["Sn", "1a", 0, 0, 0]], "relaxed_in": "LAK", "starting_structure": "a measured one from the Crystallography Open Database", "before_relaxation": {"space_group": "Pm-3m", "cell": {"a": 3.967}, "sites": [["Pd", "3c", 0, 0.5, 0.5], ["Sn", "1a", 0, 0, 0]]}}, "measured": ["Measured at an unlisted temperature: a = 3.967 Å (Shelton et al., The Canadian Mineralogist 19, 599, 1981; COD 9004160). The relaxed volume is 10.7% larger."], "notes_on_the_results": {"notes": ["Relaxed Pd₃Sn: space group Pm-3m, 4 atoms in the primitive cell, 17.29 Å³ per atom, 10.52 g/cm³", "Neighbours: Pd has 8 Pd at 2.90 Å and 4 Sn at 2.90 Å [cuboctahedron]. Sn has 12 Pd at 2.90 Å [cuboctahedron].", "Formation energy: −0.385 eV per atom, from fcc Pd (space group Fm-3m, ferromagnetic in LAK, unlike the real metal) and grey Sn (space group Fd-3m).", "Magnetism: no moments. No lower state came from starting with parallel spins.", "Band gap (LAK): none, so it is a metal. Its electrons could fill whole bands, but these overlap the next by at least 0.75 eV. The density of states at the Fermi level, averaged over about 0.1 eV, is 0.18 per eV per atom."]}, "run_times": {"this_calculation": ["VASP, LAK single point, 3 runs (4 atoms, light settings): from 38 s (500 k-points) to 69 s (500 k-points, spin-polarised) on 4 vCPUs (AMD EPYC), summing to 2.5 min.", "The learned potential PET-OMat, finite-difference Hessian to precondition DFT's relaxation, 2 runs (4 atoms): 6 to 7 s each on 4 vCPUs (AMD EPYC).", "VASP, LAK relaxation (4 atoms, 500 k-points, 4 steps): 2.8 min on 4 vCPUs (AMD EPYC).", "VASP, LAK relaxation (4 atoms, 1,458 k-points, 3 steps): 2.1 min on 16 vCPUs (Intel Xeon).", "VASP, LAK single point with band energies (4 atoms, 686 k-points, bands at 78 k-points): 2.8 min on 4 vCPUs (AMD EPYC).", "Together these used 67 vCPU-minutes."]}}